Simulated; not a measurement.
{"formula": "Ca2MgTcO6", "space_group": "P2_1/c", "property": "band gap", "method": {"name": "HSE06, without phonons or spin–orbit coupling", "program": "dft", "known_error": "In our one test on a magnet of a 4d or 5d metal HSE06's gap was about 2 eV wider than the measured one, and in 44 magnetic insulators of 3d metals it missed by 0.7 eV on average."}, "notes": ["The least direct gap is taken within one spin.", "HSE06's band edges were sought on its k-mesh, at points where the ground state's bands lie at or near their edges, and where its own levels pointed to a narrower gap. So a place that symmetry doesn't fix is usually taken from those bands, and is only rough.", "An atomic sphere holds only a third to three quarters of a 4d or 5d ion's spin.", "Coordinates of k are in the reciprocal axes of the conventional cell.", "The remaining notes are on the crystal's structure and ground state.", "Without a U, r²SCAN can turn an insulating oxide or halide with moments into a metal.", "r²SCAN can give a metal moments that are too large, or that the real one lacks, and can choose the wrong order."], "caution": "Some of these results are doubtful; see the notes after them.", "structure": {"cell": {"a": 5.366, "b": 5.513, "c": 9.353, "beta": 124.62}, "sites": [["Ca", "4e", 0.235, 0.0539, 0.746], ["Mg", "2a", 0, 0, 0], ["Tc", "2d", 0.5, 0, 0.5], ["O", "4e", 0.1657, 0.1953, 0.4568], ["O", "4e", 0.2688, 0.7178, 0.4552], ["O", "4e", 0.3425, 0.024, 0.2572]], "relaxed_in": "r²SCAN", "starting_structure": "a calculated one from the Alexandria database"}, "values": {"band_gap_eV": 1.26, "gap_type": "indirect", "valence_top_at": "near k = (0.47, 0, −0.78)", "conduction_bottom_at": "Γ", "least_direct_gap_eV": 1.42, "least_direct_gap_at": "near k = (0.08, 0, 0.42)", "sizes_of_the_largest_moments_within_atomic_spheres_μB": {"Tc": 0.54}}, "ground_state": {"method": "r²SCAN", "program": "dft", "energy_above_hull_meV_per_atom": 0, "band_gap_eV": 0.0, "magnetic_order": "ferromagnetic"}, "notes_on_the_results": {"notes": ["Both edges belong to the majority spin.", "HSE06 can hold up moments and open a false gap in a compound of a 4d or 5d metal that is really a metal, as many ruthenates and molybdates are.", "The structure was relaxed as a metal's, since r²SCAN leaves it no gap."]}, "run_times": {"this_property": ["HSE06 single point with band energies, 3 runs (20 atoms, 64 k-points, spin-polarised): from 72 s (bands at 12 k-points) to 2.9 min (bands at 5 k-points) on 16 vCPUs, summing to 5.5 min."]}}